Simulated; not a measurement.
{"formula": "Sc6SnS4", "space_group": "Cmcm", "property": "Bader charges", "method": {"name": "r²SCAN, with Bader's analysis of the density", "program": "our DFT code", "known_error": "In our tests on over 100 crystals, our DFT code's and VASP's mean charges of an element differed by 0.01 e in the median, and by about 0.3 e at most, in perchlorates, where our DFT code's match a calculation with all the electrons."}, "notes": ["Sites are numbered by element in the order of the structure's list, and are given only where an element's atoms differ by 0.05 e or more.", "A Bader charge is not an oxidation state: in a salt it's usually smaller, and in an alloy it also counts how the atoms share the space.", "Our own script averages the atoms' charges, and gives any maximum of the density on a bond between two like atoms of a non-metal or metalloid to those atoms.", "Electrons between the atoms, as in an electride, count as an atom's unless the density has a maximum there.", "The values leave out spin–orbit coupling."], "values": {"mean_charges_e": {"Sc": 1.45, "Sn": -1.99, "S": -1.68}, "charges_of_unlike_sites_e": {"Sc1": 1.62, "Sc2": 1.32, "Sc3": 1.59, "Sc4": 1.29}, "mean_basin_volumes_Å3": {"Sc": 12.5, "Sn": 39.5, "S": 24.8}}, "structure": {"cell": {"a": 3.71, "b": 12.295, "c": 18.757}, "sites": [["Sc", "4a", 0, 0, 0], ["Sc", "4c", 0, 0.1463, 0.25], ["Sc", "8f", 0, 0.2729, 0.5842], ["Sc", "8f", 0, 0.4594, 0.1595], ["Sn", "4c", 0, 0.8299, 0.25], ["S", "8f", 0, 0.0916, 0.1219], ["S", "8f", 0, 0.3618, 0.0409]], "relaxed_in": "r²SCAN", "starting_structure": "a calculated one from the Alexandria database"}, "ground_state": {"method": "r²SCAN", "program": "our DFT code", "energy_above_hull_meV_per_atom": 12, "magnetic_order": "none"}, "run_times": {"this_property": ["Our DFT code, r²SCAN single point with Bader charges (22 atoms, 216 k-points): 19 s on 16 vCPUs (AMD EPYC)."]}}